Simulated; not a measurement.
{"material": "amorphous N₅₀Si₅₀ at 2.854 g/cm³", "nominal_atomic_percent": {"N": 50.0, "Si": 50.0}, "how_its_cells_were_made": "Learned potentials (NEPs) cooled 6 melts of about 100 atoms (starting temperature 4100 to 4500 K) at 7.6 to 120 K/ps, at the stated density. Of several coolings of each, the amorphous one of lowest energy was annealed by the learned potential PET-MAD. The amorphous ones were 6 from NEP89. VASP, in r²SCAN+rVV10 without spin, then relaxed each glass's atoms at 0 K. Springs hindered gas molecules from forming while it was hot. The density is an input. So fast a quench leaves far more dangling bonds than a real film has, and the composition may really crystallise or unmix.", "cell": "Number 3 of 6. One cell's values scatter about the glass's.", "atoms_in_the_cell": {"N": 50, "Si": 50}, "structure": {"method": "A learned potential's quench, last relaxed in r²SCAN+rVV10 by our DFT code.", "cubic_cell_side_angstrom": 10.698, "positions_angstrom": {"N": [[10.52, 8.74, 5.37], [10.51, 0.82, 0.99], [1.3, 1.79, 3.01], [5.87, 2.83, 3.29], [8.88, 10.06, 7.75], [3.0, 3.95, 7.64], [2.08, 6.23, 3.11], [4.63, 8.68, 7.48], [1.36, 3.15, 5.43], [0.15, 4.19, 7.7], [5.93, 3.24, 7.74], [9.44, 10.01, 3.2], [3.41, 0.49, 7.54], [9.22, 3.9, 5.37], [5.52, 7.41, 5.12], [4.12, 2.36, 5.47], [1.51, 2.41, 0.37], [10.02, 7.75, 9.01], [0.57, 6.39, 0.67], [9.04, 2.11, 3.27], [10.67, 4.32, 2.46], [7.78, 4.72, 3.08], [7.45, 7.98, 3.0], [4.53, 10.12, 5.01], [1.89, 0.23, 5.34], [8.13, 4.89, 8.35], [7.73, 9.41, 5.39], [2.69, 4.15, 1.6], [7.16, 8.19, 7.95], [10.15, 7.12, 3.2], [6.36, 5.73, 10.61], [6.34, 4.66, 5.44], [9.3, 8.42, 0.91], [8.39, 6.65, 5.25], [4.92, 5.5, 3.08], [1.74, 8.43, 10.13], [1.76, 6.36, 8.83], [8.61, 2.15, 7.73], [5.37, 5.74, 7.92], [7.13, 1.97, 5.58], [4.35, 3.74, 10.06], [9.9, 0.94, 5.59], [2.65, 8.02, 5.38], [1.36, 9.27, 7.56], [0.42, 1.06, 8.59], [6.26, 0.28, 7.56], [3.44, 5.27, 5.33], [0.59, 5.95, 5.46], [3.59, 6.5, 0.64], [9.69, 3.06, 9.96]], "Si": [[9.71, 0.83, 7.56], [9.0, 3.66, 2.39], [9.35, 9.97, 4.91], [1.28, 3.26, 2.07], [5.57, 7.48, 8.4], [6.2, 8.54, 1.77], [6.1, 4.33, 2.5], [9.79, 7.08, 10.63], [6.69, 4.78, 7.4], [1.43, 9.23, 5.84], [7.2, 7.89, 4.68], [9.11, 8.36, 2.56], [2.19, 6.4, 4.84], [3.57, 0.66, 5.8], [8.01, 5.03, 4.74], [4.69, 9.94, 10.64], [5.77, 2.8, 4.96], [1.66, 4.65, 8.58], [1.0, 7.97, 8.65], [2.4, 9.93, 10.54], [5.9, 4.04, 0.24], [10.08, 7.1, 4.93], [9.34, 3.63, 8.38], [7.32, 9.69, 7.04], [7.51, 0.93, 0.62], [5.26, 7.15, 0.13], [2.99, 3.65, 5.93], [4.89, 10.13, 3.16], [0.13, 4.32, 5.97], [4.32, 8.54, 5.77], [8.03, 5.49, 10.16], [5.02, 5.78, 4.79], [8.6, 8.7, 8.82], [1.59, 0.81, 1.43], [0.49, 6.04, 2.36], [8.75, 2.22, 4.95], [5.94, 1.37, 2.31], [7.87, 9.31, 0.26], [4.76, 10.32, 8.27], [1.02, 1.56, 4.69], [0.06, 1.77, 10.24], [6.92, 1.87, 7.33], [1.9, 0.04, 8.4], [4.55, 4.14, 8.39], [9.2, 0.71, 2.13], [2.07, 6.83, 10.54], [2.69, 3.69, 10.61], [8.22, 3.24, 0.25], [3.41, 5.63, 2.16], [3.92, 0.83, 1.49]]}}, "density": {"method": "It's an input.", "g_per_cm3": 2.85}, "pressure": {"method": "The static pressure at that density, in r²SCAN+rVV10 by our DFT code.", "known_error": "It was within 1.5 GPa of VASP's in 19 films. It depends on the quench, and isn't a prediction of a deposited film's stress.", "gpa": -6.0}, "thermal_conductivity": {"method": "Calculated by the harmonic theory of Allen and Feldman, in r²SCAN+rVV10 without spin, by our plane-wave PAW DFT code. That relaxed the cell's atoms again at its volume, to 0.003 eV/Å, and found its force constants by perturbation theory, at 500 eV and the k-point (¼, ¼, ¼). They were interpolated to 4×4×4 wavevectors, with the long-ranged forces of the Born charges. A mode's diffusivity sums its couplings to the others by the heat flux, and we gave that sum's delta function a Gaussian's standard deviation of 1.6 meV, which is four spacings of the lower half of the modes. The modes have Bose–Einstein statistics, and the structure is frozen at every temperature. Anharmonicity, the long free paths of sound waves, any electrons' heat and a film's interfaces are left out.", "known_error": "It failed its check, and can read far too low. For 17 films of silicon nitride, silicon and carbon at room temperature, it gave a median 0.7 of the measured value, and 0.4 to 1.0 for eight in ten. It told them apart no better than one constant does. Hydrogenated silicon came out at a third of the measured value, and a bulk diamond-like carbon at under a tenth. Three carbon films read 0.8 to 1.5 at room temperature, and 0.4 to 0.9 at 100 K.", "cautions": ["Some of these results are doubtful; see the notes after them."], "at_300_k_w_per_m_k": 1.3, "along_x_y_and_z_at_300_k_w_per_m_k": [1.43, 1.28, 1.2], "by_temperature_w_per_m_k": {"100 K": 0.496, "150 K": 0.796, "200 K": 1.02, "250 K": 1.18, "300 K": 1.3, "400 K": 1.46, "500 K": 1.55, "600 K": 1.6}, "notes_on_the_results": {"cautions": ["In this cell, halving or doubling the Gaussian changes the value at 100 K by 21%."]}}, "dielectric_response": {"method": "Perturbation theory in r²SCAN+rVV10 by our DFT code, on a shifted 2×2×2 mesh, with the ions' part from the harmonic modes at Γ. One soft mode can dominate that part in a cell.", "known_error": "These weren't checked against measurements, and defect levels in a quenched cell's gap can inflate them. In 16 cells the electronic constant was a median 7% above that of a method in VASP, and the static one 11%.", "electronic_dielectric_constant": 6.14, "static_dielectric_constant": 10.6, "mean_born_charges_e": {"N": -2.75, "Si": 2.75}}, "run_times": ["r²SCAN+rVV10 relaxation, perturbation theory with a field and Allen–Feldman sums in our DFT code (100 atoms): 773 s on 16 vCPUs (AMD EPYC)."]}